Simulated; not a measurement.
{"formula": "Y2MnPt4Al3", "space_group": "P-4m2", "property": "Bader charges", "method": {"name": "r²SCAN, with Bader's analysis of the density", "program": "our DFT code", "known_error": "In our tests on over 100 crystals, our DFT code's and VASP's mean charges of an element differed by 0.01 e in the median, and by about 0.3 e at most, in perchlorates, where our DFT code's match a calculation with all the electrons."}, "notes": ["Sites are numbered by element in the order of the structure's list, and are given only where an element's atoms differ by 0.05 e or more.", "A Bader charge is not an oxidation state: in a salt it's usually smaller, and in an alloy it also counts how the atoms share the space.", "Our own script averages the atoms' charges, and gives any maximum of the density on a bond between two like atoms of a non-metal or metalloid to those atoms.", "Electrons between the atoms, as in an electride, count as an atom's unless the density has a maximum there.", "The values leave out spin–orbit coupling.", "The remaining notes are on the crystal's structure and ground state.", "r²SCAN can give a metal moments that are too large, or that the real one lacks, and can choose the wrong order."], "values": {"mean_charges_e": {"Y": 1.82, "Mn": 0.68, "Pt": -2.46, "Al": 1.84}, "charges_of_unlike_sites_e": {"Pt1": -1.99, "Pt2": -1.97, "Pt3": -2.95, "Al1": 1.75, "Al2": 1.89}, "mean_basin_volumes_Å3": {"Y": 15.4, "Mn": 12.8, "Pt": 29.4, "Al": 7.0}}, "structure": {"cell": {"a": 4.111, "c": 10.801}, "sites": [["Y", "2g", 0, 0.5, 0.2495], ["Mn", "1a", 0, 0, 0], ["Pt", "1c", 0.5, 0.5, 0.5], ["Pt", "1d", 0, 0, 0.5], ["Pt", "2g", 0, 0.5, 0.8573], ["Al", "1b", 0.5, 0.5, 0], ["Al", "2g", 0, 0.5, 0.6306]], "relaxed_in": "r²SCAN", "starting_structure": "a calculated one from the Alexandria database"}, "ground_state": {"method": "r²SCAN", "program": "our DFT code", "energy_above_hull_meV_per_atom": 32, "magnetic_order": "antiferromagnetic"}, "run_times": {"this_property": ["Our DFT code, r²SCAN single point with Bader charges (20 atoms, 243 k-points, spin-polarised): 53 s on 16 vCPUs (AMD EPYC)."]}}